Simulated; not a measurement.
{"step": "Al(CH3)2ClI* → Al(CH3)ClI* + CH3*", "face": "γ-TiAl(110)", "about": "Part of a network of reactions for the thermal atomic layer deposition of TiAl on itself. The slab was cut from the crystal at rev-vdW-DF2's lattice (a = 2.808, c = 4.064 Å), and is 8.4 Å thick, with its lowest 57% of atoms held and Al outermost. Its indices are those of the usual four-atom cell, whose a is √2 times that one. In rev-vdW-DF2 it had the lowest surface energy, by only 1 to 3%, of 8 endings of 5 low-index faces that aren't polar, each in its smallest cell, at chemical potentials midway between those of the film's equilibria with its two neighbouring solids. In rev-vdW-DF2's tests of this slab with Cl, CO and an adatom, a finer k-mesh than the energies' moved an energy of adsorption by up to 0.02 eV (1.3%), a wider cell (where the site was the same) by 0.02 eV (1.4%), and more held layers by 0.09 eV (6.0%), where the percentages are of those energies' mean size. The film is taken to be this form of the crystal, though it may grow in another, or be amorphous. The clean slab has no moment in rev-vdW-DF2, but r²SCAN+rVV10 has a magnetic state that is 5 meV an atom lower, which isn't used.", "method": "Plane-wave PAW DFT in our DFT code. rev-vdW-DF2 made the structures and vibrations, from starts that learned potentials proposed, and r²SCAN+rVV10, optB88-vdW and RPBE are single points on those structures. optB88-vdW is close kin to rev-vdW-DF2, so their agreement shows little, and RPBE has no dispersion, so it binds large fragments too weakly. A star marks what is adsorbed. Each fragment is alone in its cell on a clean face, where a film that grows is crowded and rough. Energies are electronic, with no zero-point energy unless they say so. The slab is Al48Ti36, with its lowest 48 atoms held, in a cell of 1.37 nm² by 27.5 Å, with a dipole correction. Its k-mesh is 2×2 shifted for structures and 3×3 for energies, which are extrapolated from a Gaussian smearing of 0.2 eV. Each energy had a search for lower electronic states. rev-vdW-DF2's also tested for a magnet, and the other methods have spin only where it found one. Wavenumbers are with the slab held still, so by the reduced mass the stretch of a bond to one of its atoms is too low, by up to about half where that atom is much the lighter. Reactants and products are each at their lowest found, and apart, from runs that aren't among those timed here. Atoms count as bonded within 1.22 times the sum of their covalent radii plus 0.1 Å, and hollows of different stacking aren't told apart.", "search": "The learned potential PET-MAD began 18 scans and 40 guesses with the bonds half made, and refined the lowest, which it also tried at 24 other places. Another learned potential climbed from 32 copies of the lowest tops. DFT tried 2 of the lowest paths, and a lower one may exist. Moves between sites and conformers are taken to be faster than the step. One calculator jumped between all these structures, which is the likely cause of any warning on its trajectory's energy.", "known_errors": ["Against 15 barriers of small molecules on Ru, Rh, Ir and NiAl, derived from measurements (three are those of functionals that match molecular beams, one of them RPBE), the mean absolute error was 0.41 eV (46% of the mean size) in rev-vdW-DF2, 0.50 (55%) in r²SCAN+rVV10, 0.35 (39%) in optB88-vdW and 0.16 (18%) in RPBE. On average rev-vdW-DF2 put the 7 from the gas 0.56 eV (77%) too low, the 5 splittings on the surface 0.29 eV (31%) too low and the 3 recombinations 0.28 eV (22%) too high. In rev-vdW-DF2, 29 differences between them of over 0.2 eV (0.87 on average) were 58% off, and 86% had the right sign. So rev-vdW-DF2 missed our pass mark (0.2 eV and 25%, with differences under 50% off and 85% right in sign). RPBE met it. Trends between faces are barely tested. No measured case had a halogen, a precursor or a large ligand, or was on Mo or a silicide.", "In all 26 whole reactions that were checked against tabulated enthalpies (of metal halides, carbonyls and RuO₄), all four methods put the way from the gaseous precursor to the film too far uphill, by a mean 1.6 to 1.9 eV a molecule (47% to 57% of the mean size). Their spread doesn't show this error, and how it's shared among the steps is unknown.", "A random 162 steps were searched again on PET-MAD alone, about three times as hard and from another seed. In rev-vdW-DF2 its top was over 0.1 eV lower (about 14% of a typical barrier) in 24, and that much higher in 11. Only 10 of the lower ones were converged saddles that lead to the products, and those were at most 0.5 eV lower.", "As a test of the program alone, VASP made r²SCAN+rVV10 single points on the same structures for 1099 steps of smaller fragments without spin. Its barriers differed from our DFT code's by a mean 0.004 eV (0.6% of their mean size), and by at most 0.03."], "outcome": "The top is a saddle that was converged on DFT's forces, with a negative curvature along its mode. DFT relaxations from its two sides gave the structures before and after it. Those could stop at 0.05 eV/Å, so either may be a shelf and no true minimum.", "top_above_the_reactants_eV": {"rev-vdW-DF2": 1.15, "r²SCAN+rVV10": 1.21, "optB88-vdW": 1.16, "RPBE": 1.25, "range": "0.10 eV, 8% of their mean size (0.06 eV without RPBE)"}, "reaction_energy_eV": {"rev-vdW-DF2": -0.21, "r²SCAN+rVV10": -0.25, "optB88-vdW": -0.12, "RPBE": -0.08, "range": "0.17 eV, 103% of their mean size (0.13 eV without RPBE)", "signs": "agree"}, "rates": {"about": "By transition-state theory, at kT/h over the highest in free energy of the top and the two sides, with no tunnelling, diffusion or count of equivalent paths. Where two fragments meet, a constant is per site, and is to be multiplied by both coverages. The adsorbate's atoms vibrate harmonically on a rigid slab, with imaginary modes and those under 50 cm⁻¹ raised to that, which understates the entropy of what is loosely bound.", "°C": [200, 300, 400], "forward": {"rev-vdW-DF2_zero_point_change_to_the_top_eV": -0.03, "rev-vdW-DF2_prefactor_over_the_top_at_300_°C_per_s": "3.1e+12", "log10_rate_constant_per_s": {"rev-vdW-DF2": [0.5, 2.6, 4.1], "r²SCAN+rVV10": [-0.2, 2.0, 3.6], "optB88-vdW": [0.3, 2.5, 4.0], "RPBE": [-0.6, 1.7, 3.3], "range": [1.1, 0.9, 0.8], "range_without_RPBE": [0.7, 0.6, 0.5]}}, "backward": {"rev-vdW-DF2_zero_point_change_to_the_top_eV": 0.0, "rev-vdW-DF2_prefactor_over_the_top_at_300_°C_per_s": "1.8e+12", "log10_rate_constant_per_s": {"rev-vdW-DF2": [-2.2, 0.3, 2.1], "r²SCAN+rVV10": [-3.4, -0.7, 1.2], "optB88-vdW": [-1.4, 1.0, 2.6], "RPBE": [-2.0, 0.5, 2.2], "range": [2.0, 1.7, 1.4], "range_without_RPBE": [2.0, 1.7, 1.4]}}}, "in_rev-vdW-DF2": {"apart": {"Al(CH3)2ClI*": "Cl to 1 Al; I to 1 Al", "Al(CH3)ClI*": "Al to 4 Al and 1 Ti; Cl to 1 Al; I to 1 Al", "CH3*": "C to 1 Al"}, "along_the_path": {"before": {"eV_against_the_top_on_the_structures_mesh": -1.09, "parting_Al1–C2_Å": 1.96, "bonded": "Cl to 1 Al; I to 1 Al"}, "top": {"eV_against_the_top_on_the_structures_mesh": 0.0, "parting_Al1–C2_Å": 3.1, "bonded": "C to 1 Al; Cl to 1 Al"}, "after": {"eV_against_the_top_on_the_structures_mesh": -1.12, "parting_Al1–C2_Å": 3.51, "bonded": "Al to 4 Al and 1 Ti; C to 1 Al; Cl to 1 Al; I to 1 Al"}}, "at_the_top": {"bonds_to_the_slab_Å": {"C2–Al(s)": [2.02], "Cl10–Al(s)": [2.6]}, "own_bonds_Å": {"Al1–C6": 1.94, "Al1–Cl10": 2.21, "Al1–I11": 2.52}, "bader_charge_e": -0.93, "bader_charges_e": {"Al1": 2.12, "C2": -0.64, "C6": -0.71, "Cl10": -0.89, "I11": -0.71}, "work_function_eV": {"clean": 4.29, "with_it": 4.24}, "largest_move_of_a_slab_atom_Å": 0.29, "wavenumbers_cm-1": "83i 14 23 28 41 57 91 99 118 126 151 156 176 273 394 461 615 645 665 691 707 1073 1174 1315 1377 1393 1400 2731 2938 2966 3012 3027 3039", "structure_Å": "Al1 0.00 0.00 3.24; C2 -2.55 1.43 2.20; H3 -3.22 0.82 2.83; H4 -2.31 2.38 2.71; H5 -1.60 0.88 2.03; C6 -1.30 -0.79 4.44; H7 -1.92 -0.02 4.92; H8 -0.78 -1.36 5.22; H9 -1.96 -1.48 3.90; Cl10 1.49 -1.52 2.66; I11 1.19 2.21 3.51; Al(s) -3.12 1.58 0.27; Al(s) 1.09 -1.25 0.10"}}, "run_times": ["a search for a fragment's poses with the learned potential PET-MAD (95 atoms): 763 s on 16 vCPUs (AMD EPYC).", "a search for a step's saddles with the learned potential PET-MAD (95 atoms): 2,372 s on 16 vCPUs (AMD EPYC).", "rev-vdW-DF2 search for a saddle and its ends in our DFT code, with the learned potential PET-MAD choosing the steps (95 atoms): 3,497 s on 16 vCPUs (Intel Xeon).", "rev-vdW-DF2 relaxation of a slab in our DFT code (84 atoms): 24 s on 16 vCPUs (AMD EPYC).", "rev-vdW-DF2 single point on a slab in our DFT code, with a search for lower electronic states, 3 runs (84 to 95 atoms): 22 to 364 s each on 16 vCPUs (AMD EPYC).", "r²SCAN+rVV10 single point on a slab in our DFT code, with a search for lower electronic states, 2 runs (84 to 95 atoms): 122 to 167 s each on 16 vCPUs (AMD EPYC).", "optB88-vdW single point on a slab in our DFT code, with a search for lower electronic states, 2 runs (84 to 95 atoms): 37 to 68 s each on 16 vCPUs (AMD EPYC).", "RPBE single point on a slab in our DFT code, with a search for lower electronic states, 2 runs (84 to 95 atoms): 27 to 38 s each on 16 vCPUs (AMD EPYC).", "searches for saddles and their ends with a learned potential, and not DFT (95 atoms): 21 s on one shared H100.", "rev-vdW-DF2 force constants of an adsorbate by finite differences in our DFT code, 2 runs (95 atoms): 401 to 1,485 s each on 16 vCPUs (AMD EPYC, Intel Xeon)."]}